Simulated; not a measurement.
{"formula": "Sc2IrO6", "space_group": "P4_2/mnm", "property": "altermagnetism and spin splitting", "method": {"name": "r²SCAN", "program": "dft", "known_error": "Its classing of a given order agreed with a second analysis for all 137 antiferromagnets in our tests, so it is as sure as the calculated order and structure."}, "notes": ["These values belong to the calculated collinear order, which may well not be the real one, and another order would have others.", "The values leave out spin–orbit coupling.", "The remaining notes are on the crystal's structure and ground state.", "The ground state's band edges weren't searched for again with spin–orbit coupling, so its gap with that may be too wide. The ground state's two gaps alone don't show whether spin–orbit coupling has inverted the bands.", "The magnetic orders were compared without spin–orbit coupling, which is strong on Ir, and can change which is lowest.", "r²SCAN can choose the wrong magnetic order, or give one to a crystal that really has none."], "caution": "The crystal's structure or ground state is in some doubt; see the notes after the results.", "values": {"is_altermagnet": false, "largest_spin_moment_within_a_sphere_μB": 1.1, "best_other_order_less_best_altermagnet_meV_per_magnetic_atom": -57}, "structure": {"cell": {"a": 4.741, "c": 9.351}, "sites": [["Sc", "4e", 0, 0, 0.3332], ["Ir", "2a", 0, 0, 0], ["O", "4f", 0.2887, 0.2887, 0], ["O", "8j", 0.3097, 0.3097, 0.3467]], "relaxed_in": "r²SCAN", "starting_structure": "a calculated one from the Alexandria database"}, "ground_state": {"method": "r²SCAN", "program": "dft", "energy_above_hull_meV_per_atom": 47, "magnetic_order": "antiferromagnetic"}, "notes_on_the_results": {"notes": ["In the calculated order, spins are opposed in all of the Ir–Ir pairs at 4.74 Å and in half at 5.75 Å. The real crystal's pattern can be another.", "It isn't an altermagnet, since a translation takes one spin's atoms to the other's, which makes the two spins' bands the same at every k-point. Of the orders that were searched, the best altermagnet lies 57 meV per Ir higher. That compares the best order of each sort on the structure and k-points of the search's rougher runs, and so leaves out what each gains by relaxing.", "The remaining notes are on the crystal's structure and ground state.", "Without a U, the gap in r²SCAN of a compound with moments on an open d shell can be several times too narrow."]}}